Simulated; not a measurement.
{"formula": "Cs2UCl5F", "space_group": "Cm", "property": "magnetic ordering temperature, exchange couplings and magnons", "method": {"name": "r²SCAN+U (U = 1 eV on uranium) fit to collinear orders' energies, with a classical Monte Carlo", "program": "The DFT code and UppASD 6.0.2", "known_error": "Our tests had too few crystals with such spins to give its error."}, "notes": ["These values belong to the calculated collinear order, which may well not be the real one, and another order would have others.", "The couplings are from the energies of collinear orders, with the relaxed crystal held. 14 runs were made, in cells of up to 36 atoms. The k-meshes have 9 to 27 points.", "The remaining notes are on the crystal's structure and ground state.", "The ground state's moments on uranium are the spins alone, without the orbital moments that spin–orbit coupling brings. The real moments on uranium, and their order, may be quite different, or they may vanish.", "An order of f orbitals can distort a crystal far more here than it really does.", "In our tests on UO₂, CeO₂ and CeF₃, the gap in r²SCAN+U was about 1 to 3 eV too narrow (against the measured gaps in Chen and Kaltsoyannis, J. Phys. Chem. C 126, 11426, 2022; Lukens et al., Chemical Science, 2023; and Itoh et al., Journal of Luminescence, 2009).", "With spin–orbit coupling a gap in r²SCAN+U is usually too narrow, so it needn't be nearer the real one than the gap without.", "r²SCAN+U can choose the wrong magnetic order, or give one to a crystal that really has none."], "caution": "Some of these results are doubtful; see the notes after them.", "structure": {"cell": {"a": 12.783, "b": 7.663, "c": 7.822, "beta": 127.35}, "sites": [["Cs", "2a", 0, 0, 0], ["Cs", "2a", 0.4954, 0, 0.4543], ["U", "2a", 0.2459, 0, 0.7098], ["Cl", "2a", 0.5013, 0, 0.0041], ["Cl", "4b", 0.2253, 0.2411, 0.933], ["Cl", "4b", 0.2698, 0.2461, 0.4952], ["F", "2a", 0.0455, 0, 0.4556]], "relaxed_in": "r²SCAN+U (U = 1 eV on uranium)", "starting_structure": "a calculated one from the Alexandria database"}, "values": {"curie_temperature_K": null}, "ground_state": {"method": "r²SCAN+U", "program": "dft", "energy_above_hull_meV_per_atom": 23, "magnetic_order": "ferromagnetic", "kind_of_order_is_decided_in_this_method": false}, "notes_on_the_results": {"notes": ["Because of the f moments of U, none of the figures below is given as a value.", "They are fitted to E = −Σ J e·e over pairs of unit vectors, so a positive J favours parallel spins. There are 4 couplings, out to 7.8 Å, which take in those of longer bonds. The fit misses the energies by 0.00 meV per spin, where those energies span 0.05 meV per spin. The spins are U 2.0 μB, by the orders' net moments. Spin–orbit coupling is left out, and the functional describes the f moments of U badly, so what follows may be far from the truth.", "No coupling reaches 0.01 meV, so its spins are as good as free, and there are no values.", "The remaining notes are on the crystal's structure and ground state.", "The crystal's relaxation moved far from the starting structure.", "The crystal's relaxation began in space group I4mm with 9 atoms in the primitive cell, and didn't keep that symmetry.", "The magnetic order is undecided, since the lowest states are too close to rank with confidence. The spins lie 7.5 Å or more apart and hardly couple, so they would be paramagnetic at all but the lowest temperatures."]}, "run_times": {"this_property": ["r²SCAN+U single point, 10 runs (spin-polarised): from 29 s (18 atoms, 18 k-points) to 3.0 min (36 atoms, 12 k-points) on 16 vCPUs, summing to 14 min.", "r²SCAN+U single point, 4 runs (18 atoms, 18 k-points, spin-polarised): 1.9 to 3.9 min each on 4 vCPUs (Intel Xeon), summing to 11 min.", "Together these used 4.5 vCPU-hours."]}}